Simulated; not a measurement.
{"formula": "Sn2SiS4", "space_group": "P2_1/c", "property": "phonon spectrum", "method": {"name": "harmonic phonons by finite displacements in r²SCAN+rVV10", "program": "The DFT code for the forces and phonopy 4.13 for the interpolation, with our own scripts for the force constants and sums", "known_error": "In our tests of r²SCAN on insulators without moments, the highest optical frequency at Γ, without any longitudinal shift, was typically 1.3% from the measured one (91 crystals) and the entropy at 298 K 1.2% (62), with nine in ten within about 6 and 4%, but one soft polar mode was 30% too low."}, "notes": ["The force constants are from frozen waves at 8 distinct wavevectors, on a superlattice that is at least 16 Å across.", "The LO–TO splitting is from Born charges and ε∞ found by perturbation theory with r²SCAN.", "The optical frequencies at Γ are without the shift of the longitudinal modes.", "The sums over the modes are given whether or not the crystal survives to each temperature, and leave out anharmonicity and thermal expansion.", "An instability between the calculated wavevectors could be missed, as could a weak one to a uniform strain.", "The Debye temperature is that of a Debye spectrum with the same mean frequency, and can lie far from the usual one, which rests on the sound waves.", "The dispersion's lines are in the reciprocal axes of the conventional cell, and run from Γ up to the wave that doubles the primitive cell. A point with * is interpolated, which is least sure for the lowest branches, and can make a real mode imaginary. At ζ = 0 the longitudinal modes have their shift for that direction.", "Wavevectors q are in the reciprocal axes of the conventional cell.", "The values leave out spin–orbit coupling.", "The remaining notes are on the crystal's structure and ground state.", "The gap in r²SCAN+rVV10 is typically 20 to 30% too narrow, by our tests."], "values": {"has_imaginary_modes": false, "highest_frequency_cm-1": 561, "optical_frequencies_at_gamma_cm-1": [27, 33, 34, 42, 45, 46, 51, 53, 61, 64, 65, 66, 68, 69, 74, 76, 80, 86, 89, 93, 96, 96, 100, 106, 106, 110, 110, 117, 131, 132, 141, 145, 154, 158, 165, 167, 167, 174, 179, 183, 186, 186, 196, 197, 203, 203, 211, 212, 213, 226, 230, 231, 247, 256, 256, 256, 263, 267, 268, 270, 271, 277, 278, 285, 291, 388, 394, 394, 396, 494, 495, 496, 497, 498, 500, 508, 508, 540, 547, 548, 553], "highest_longitudinal_frequency_at_gamma_cm-1": 561, "frequencies_at_zone_boundary_cm-1": {"q = (0, 0, 1/2)": [24, 24, 31, 31, 32, 32, 46, 46, 52, 52, 54, 54, 61, 61, 67, 67, 69, 69, 79, 79, 86, 86, 94, 94, 101, 101, 103, 103, 110, 110, 120, 120, 138, 138, 153, 153, 166, 166, 176, 176, 178, 178, 190, 190, 196, 196, 200, 200, 205, 205, 208, 208, 234, 234, 244, 244, 250, 250, 258, 258, 269, 269, 275, 275, 281, 281, 292, 292, 391, 391, 395, 395, 495, 495, 499, 499, 501, 501, 513, 513, 549, 549, 550, 550], "q = (0, 1/2, 0)": [26, 26, 33, 33, 36, 36, 44, 44, 48, 48, 57, 57, 63, 63, 66, 66, 68, 68, 81, 81, 91, 91, 98, 98, 103, 103, 110, 110, 115, 115, 126, 126, 149, 149, 151, 151, 156, 156, 165, 165, 168, 168, 187, 187, 192, 192, 202, 202, 204, 204, 213, 213, 226, 226, 244, 244, 254, 254, 258, 258, 269, 269, 275, 275, 275, 275, 287, 287, 390, 390, 395, 395, 495, 495, 499, 499, 503, 503, 508, 508, 542, 542, 550, 550], "q = (0, 1/2, 1/2)": [27, 27, 34, 34, 45, 45, 46, 46, 48, 48, 53, 53, 62, 62, 64, 64, 70, 70, 74, 74, 88, 88, 98, 98, 104, 104, 107, 107, 114, 114, 114, 114, 150, 150, 153, 153, 167, 167, 169, 169, 177, 177, 183, 183, 195, 195, 199, 199, 202, 202, 211, 211, 234, 234, 240, 240, 255, 255, 258, 258, 266, 266, 274, 274, 283, 283, 286, 286, 391, 391, 394, 394, 496, 496, 497, 497, 504, 504, 512, 512, 543, 543, 550, 550], "q = (1/2, 0, 0)": [27, 28, 30, 32, 34, 39, 43, 46, 48, 51, 51, 54, 60, 67, 67, 67, 74, 75, 82, 85, 91, 92, 94, 95, 99, 100, 105, 106, 106, 107, 119, 124, 147, 149, 150, 155, 159, 159, 163, 175, 178, 180, 183, 184, 185, 198, 200, 204, 205, 205, 212, 219, 224, 231, 232, 242, 251, 253, 255, 263, 266, 268, 270, 272, 282, 285, 286, 295, 391, 391, 393, 397, 492, 495, 497, 497, 499, 500, 502, 531, 540, 549, 554, 559], "q = (1/2, 0, 1/2)": [27, 27, 30, 30, 37, 37, 45, 45, 50, 50, 54, 54, 63, 63, 68, 68, 73, 73, 78, 78, 90, 90, 96, 96, 100, 100, 104, 104, 107, 107, 121, 121, 148, 148, 152, 152, 165, 165, 173, 173, 178, 178, 185, 185, 195, 195, 200, 200, 202, 202, 211, 211, 234, 234, 243, 243, 253, 253, 260, 260, 269, 269, 276, 276, 279, 279, 287, 287, 390, 390, 396, 396, 495, 495, 497, 497, 499, 499, 516, 516, 548, 548, 554, 554], "q = (1/2, 1/2, 1/2)": [33, 33, 38, 38, 41, 41, 43, 43, 51, 51, 53, 53, 59, 59, 63, 63, 68, 68, 77, 77, 94, 94, 99, 99, 105, 105, 105, 105, 113, 113, 115, 115, 142, 142, 158, 158, 166, 166, 166, 166, 179, 179, 189, 189, 189, 189, 202, 202, 205, 205, 210, 210, 235, 235, 240, 240, 254, 254, 255, 255, 273, 273, 275, 275, 278, 278, 282, 282, 392, 392, 394, 394, 496, 496, 498, 498, 505, 505, 506, 506, 546, 546, 552, 552], "q = (1/2, 1/2, 0)": [34, 34, 37, 37, 39, 39, 47, 47, 48, 48, 55, 55, 60, 60, 64, 64, 69, 69, 78, 78, 90, 90, 100, 100, 101, 101, 106, 106, 115, 115, 117, 117, 143, 143, 156, 156, 166, 166, 170, 170, 176, 176, 187, 187, 193, 193, 202, 202, 204, 204, 208, 208, 226, 226, 237, 237, 253, 253, 263, 263, 264, 264, 270, 270, 282, 282, 290, 290, 390, 390, 395, 395, 495, 495, 496, 496, 500, 500, 512, 512, 546, 546, 554, 554]}, "dispersion_cm-1": {"(ζ, 0, 0)": {"ζ = 0": [0, 0, 0, 27, 33, 36, 42, 45, 46, 51, 53, 61, 64, 65, 68, 68, 69, 74, 76, 80, 86, 89, 93, 96, 97, 100, 106, 110, 110, 110, 119, 131, 141, 145, 150, 158, 160, 165, 167, 174, 177, 179, 183, 186, 186, 197, 198, 203, 203, 211, 212, 213, 226, 230, 231, 247, 256, 256, 256, 267, 268, 270, 270, 277, 278, 284, 285, 291, 388, 394, 394, 396, 495, 495, 496, 498, 498, 500, 508, 508, 547, 548, 553, 561], "ζ = 1/4*": [20, 20, 28, 31, 33, 34, 44, 46, 47, 51, 52, 57, 60, 66, 66, 69, 72, 75, 77, 83, 90, 91, 92, 96, 97, 101, 105, 107, 109, 112, 116, 127, 144, 145, 154, 156, 158, 161, 166, 177, 177, 179, 180, 186, 191, 195, 199, 202, 204, 207, 213, 218, 225, 230, 232, 244, 253, 255, 256, 264, 267, 269, 271, 275, 280, 285, 285, 293, 389, 393, 394, 396, 493, 495, 496, 499, 499, 500, 500, 522, 544, 549, 554, 560], "ζ = 1/2": [27, 28, 30, 32, 34, 39, 43, 46, 48, 51, 51, 54, 60, 67, 67, 67, 74, 75, 82, 85, 91, 92, 94, 95, 99, 100, 105, 106, 106, 107, 119, 124, 147, 149, 150, 155, 159, 159, 163, 175, 178, 180, 183, 184, 185, 198, 200, 204, 205, 205, 212, 219, 224, 231, 232, 242, 251, 253, 255, 263, 266, 268, 270, 272, 282, 285, 286, 295, 391, 391, 393, 397, 492, 495, 497, 497, 499, 500, 502, 531, 540, 549, 554, 559]}, "(0, ζ, 0)": {"ζ = 0": [0, 0, 0, 27, 33, 34, 42, 45, 46, 53, 53, 61, 64, 66, 67, 68, 71, 74, 76, 86, 88, 93, 96, 96, 100, 106, 106, 110, 110, 117, 127, 131, 132, 145, 146, 154, 158, 165, 167, 167, 175, 179, 183, 186, 186, 196, 197, 203, 203, 211, 212, 213, 226, 230, 243, 247, 256, 256, 257, 263, 267, 268, 271, 271, 277, 278, 286, 291, 388, 394, 394, 396, 494, 496, 497, 498, 500, 506, 508, 510, 540, 547, 548, 553], "ζ = 1/4*": [17, 19, 25, 29, 34, 35, 42, 43, 45, 52, 52, 61, 64, 66, 67, 68, 70, 72, 74, 85, 89, 94, 95, 99, 101, 106, 108, 110, 112, 118, 127, 128, 137, 146, 148, 152, 158, 164, 165, 166, 171, 175, 184, 187, 188, 196, 199, 202, 204, 210, 211, 214, 225, 229, 243, 246, 255, 255, 257, 261, 269, 269, 272, 273, 277, 277, 286, 290, 389, 393, 395, 396, 495, 496, 498, 498, 501, 505, 508, 510, 540, 546, 548, 552], "ζ = 1/2": [26, 26, 33, 33, 36, 36, 44, 44, 48, 48, 57, 57, 63, 63, 66, 66, 68, 68, 81, 81, 91, 91, 98, 98, 103, 103, 110, 110, 115, 115, 126, 126, 149, 149, 151, 151, 156, 156, 165, 165, 168, 168, 187, 187, 192, 192, 202, 202, 204, 204, 213, 213, 226, 226, 244, 244, 254, 254, 258, 258, 269, 269, 275, 275, 275, 275, 287, 287, 390, 390, 395, 395, 495, 495, 499, 499, 503, 503, 508, 508, 542, 542, 550, 550]}, "(0, 0, ζ)": {"ζ = 0": [0, 0, 0, 27, 33, 35, 42, 45, 46, 51, 53, 61, 64, 65, 66, 68, 69, 74, 76, 80, 86, 89, 93, 96, 97, 100, 106, 110, 110, 110, 117, 131, 138, 141, 145, 158, 162, 165, 167, 174, 179, 183, 186, 186, 190, 197, 197, 203, 203, 211, 212, 215, 226, 230, 231, 247, 256, 256, 257, 267, 267, 268, 270, 277, 278, 285, 291, 292, 388, 394, 394, 396, 495, 496, 497, 498, 500, 508, 508, 515, 547, 548, 551, 553], "ζ = 1/4*": [14, 16, 28, 29, 32, 34, 44, 45, 47, 50, 53, 57, 62, 65, 66, 67, 68, 75, 75, 83, 84, 89, 91, 96, 97, 101, 107, 107, 109, 111, 116, 128, 137, 140, 147, 159, 162, 164, 173, 176, 180, 180, 184, 190, 193, 197, 197, 202, 204, 207, 211, 213, 228, 234, 235, 246, 254, 255, 258, 262, 267, 270, 272, 279, 279, 283, 292, 292, 389, 393, 394, 395, 495, 496, 498, 499, 499, 504, 511, 515, 548, 549, 551, 552], "ζ = 1/2": [24, 24, 31, 31, 32, 32, 46, 46, 52, 52, 54, 54, 61, 61, 67, 67, 69, 69, 79, 79, 86, 86, 94, 94, 101, 101, 103, 103, 110, 110, 120, 120, 138, 138, 153, 153, 166, 166, 176, 176, 178, 178, 190, 190, 196, 196, 200, 200, 205, 205, 208, 208, 234, 234, 244, 244, 250, 250, 258, 258, 269, 269, 275, 275, 281, 281, 292, 292, 391, 391, 395, 395, 495, 495, 499, 499, 501, 501, 513, 513, 549, 549, 550, 550]}}, "density_of_states": {"bin_width_cm-1": 40, "percent_of_modes": [7, 17, 14, 6, 13, 9, 12, 4, 0, 5, 0, 0, 9, 5]}, "mean_frequency_cm-1": 213, "mean_frequency_by_element_cm-1": {"Sn": 82, "Si": 387, "S": 235}, "debye_temperature_of_the_mean_frequency_K": 408, "widest_gap_cm-1": 95, "branch_groups": [{"branches": 68, "range_cm-1": [0, 295], "kinetic_energy_percent": {"S": 58, "Sn": 35}}, {"branches": 4, "range_cm-1": [388, 397], "kinetic_energy_percent": {"S": 99}}, {"branches": 8, "range_cm-1": [492, 531], "kinetic_energy_percent": {"Si": 62, "S": 37}}, {"branches": 4, "range_cm-1": [540, 561], "kinetic_energy_percent": {"Si": 64, "S": 36}}], "zero_point_energy_meV_per_atom": 39.6, "vibrational_free_energy_meV_per_atom": {"50 K": 39, "100 K": 34, "200 K": 14, "298 K": -16, "600 K": -148, "1000 K": -382}, "vibrational_entropy_J_per_K_mol_atoms": {"50 K": 5.5, "100 K": 13.0, "200 K": 24.8, "298 K": 33.2, "600 K": 49.6, "1000 K": 62.1}, "isochoric_heat_capacity_J_per_K_mol_atoms": {"50 K": 7.8, "100 K": 14.0, "200 K": 19.9, "298 K": 22.2, "600 K": 24.2, "1000 K": 24.7}, "isochoric_specific_heat_at_298_K_J_per_g_K": 0.395, "mean_on_site_force_constant_N_per_m": {"Sn": 69, "Si": 300, "S": 133}, "rms_displacement_along_one_axis_at_298_K_Å": {"Sn": 0.156, "Si": 0.114, "S": 0.131}, "rms_displacement_along_one_axis_at_0_K_Å": {"Sn": 0.049, "Si": 0.051, "S": 0.057}, "rms_displacement_by_axis_at_298_K_Å": {"Sn": {"a": 0.135, "b": 0.191, "c": 0.137}, "Si": {"a": 0.12, "b": 0.117, "c": 0.103}, "S": {"a": 0.134, "b": 0.136, "c": 0.121}}}, "structure": {"cell": {"a": 8.238, "b": 8.309, "c": 11.225, "beta": 117.19}, "sites": [["Sn", "4e", 0.0059, 0.2409, 0.3932], ["Sn", "4e", 0.4503, 0.1519, 0.6955], ["Si", "4e", 0.2946, 0.7152, 0.48], ["S", "4e", 0.0652, 0.6313, 0.9139], ["S", "4e", 0.2469, 0.5364, 0.599], ["S", "4e", 0.3037, 0.6199, 0.3058], ["S", "4e", 0.4516, 0.1792, 0.3961]], "relaxed_in": "r²SCAN+rVV10", "starting_structure": "a calculated one from the Materials Project"}, "ground_state": {"method": "r²SCAN+rVV10", "program": "dft", "energy_above_hull_meV_per_atom": 6, "magnetic_order": "none"}, "notes_on_the_results": {"notes": ["The zone's boundary is listed only where a wave doubles the cell. The softest mode there has 74% of its kinetic energy on Sn and 23% on S. Sn moves furthest."]}, "run_times": {"this_property": ["r²SCAN+rVV10 single point, 190 runs: from 14 s (28 atoms, 48 k-points) to 57 s (56 atoms, 24 k-points) on 16 vCPUs (AMD EPYC), summing to 2.1 h.", "r²SCAN DFPT permittivity and Born charges with their ground state (28 atoms, 24 k-points, further k-points of its own for the field's response): 48 s on 16 vCPUs (AMD EPYC).", "phonopy, phonon spectrum and thermal properties from given force constants (28 atoms): 6 s on 4 vCPUs (AMD EPYC).", "phonopy, phonon density of states from given force constants (28 atoms): 2 s on 4 vCPUs (AMD EPYC).", "phonopy, phonon dispersion from given force constants (28 atoms): 2 s on 4 vCPUs (AMD EPYC).", "Together these used 34 vCPU-hours."]}}